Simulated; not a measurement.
{"formula": "BaY2PtO5", "space_group": "P4/mbm", "property": "effective masses", "method": {"name": "r²SCAN without spin–orbit coupling or phonons, as the bare bands' conductivity masses, averaged over each edge's carriers at 300 K", "program": "The DFT code and BoltzTraP2 26.3.1", "known_error": "We have no test on the edges of a gap that may lie between d levels, whose masses depend strongly on the functional."}, "notes": ["A carrier's mass is the harmonic mean over directions.", "The distance to the next band is the least at one k-point, among the states within 0.1 eV of the edge.", "Spin–orbit coupling on its heavy atoms can change the masses markedly.", "Coordinates of k are in the reciprocal axes of the conventional cell.", "The remaining notes are on the crystal's structure and ground state.", "In our tests on compounds of Rh, Ir, Pd, Pt or Au with oxygen or a halogen, the gap in r²SCAN was typically 30 to 50% narrower than HSE06's, which may itself be too wide.", "With spin–orbit coupling a gap in r²SCAN is usually too narrow, so it needn't be nearer the real one than the gap without."], "caution": "Some of these results are doubtful; see the notes after them.", "values": {"electron_mass_mₑ": 2.3, "electron_masses_by_direction_mₑ": {"in the ab plane": 2.8, "along c": 1.7}, "electron_density_of_states_mass_mₑ": 6.5, "effective_density_of_conduction_states_at_300_K_per_cm3": 4.2e+20, "conduction_bottom_at": "near k = (0.31, 0.22, 0.5)", "distance_to_the_next_conduction_band_eV": 0.0, "hole_mass_mₑ": 2.7, "hole_masses_by_direction_mₑ": {"in the ab plane": 3.6, "along c": 1.8}, "hole_density_of_states_mass_mₑ": 5.9, "effective_density_of_valence_states_at_300_K_per_cm3": 3.6e+20, "valence_top_at": "Z", "distance_to_the_next_valence_band_eV": 0.0}, "structure": {"cell": {"a": 6.542, "c": 5.887}, "sites": [["Ba", "2a", 0, 0, 0], ["Y", "4h", 0.1743, 0.6743, 0.5], ["Pt", "2d", 0, 0.5, 0], ["O", "2b", 0, 0, 0.5], ["O", "8k", 0.3606, 0.8606, 0.2616]], "relaxed_in": "r²SCAN", "starting_structure": "a calculated one from the Alexandria database"}, "ground_state": {"method": "r²SCAN", "program": "dft", "energy_above_hull_meV_per_atom": 8, "magnetic_order": "none"}, "notes_on_the_results": {"notes": ["Two bands meet at the valence top.", "HSE06 puts the conduction bottom at M, so the electrons' masses may differ from these."]}, "run_times": {"this_property": ["r²SCAN single point with band energies, 2 runs (18 atoms, 36 k-points): 10 s (bands at 1 k-point) and 16 s (bands at 30 k-points) on 4 vCPUs (AMD EPYC).", "r²SCAN single point with band energies, 5 runs (18 atoms, 36 k-points): from 9 s (bands at 104 k-points) to 24 s (bands at 320 k-points) on 16 vCPUs (AMD EPYC), summing to 91 s.", "BoltzTraP2, band interpolation and Boltzmann transport (18 atoms, 10 bands, 521 irreducible k-points): 12 s on 4 vCPUs (Intel Xeon).", "Together these used 27 vCPU-minutes."]}}